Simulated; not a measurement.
{"formula": "MnP4O11", "space_group": "P2_1/c", "property": "lattice thermal conductivity", "of": {"temperature_K": 300}, "method": {"name": "the phonons' Boltzmann equation with three-phonon, four-phonon and isotope scattering but none by spins, and wave-like tunnelling between branches, on forces from r²SCAN+U", "program": "The DFT code, and phono3py 4.13, with our own scripts for the force constants, the four-phonon rates and the isotopes' scattering", "known_error": "In our test of r²SCAN near 300 K on 44 crystals that are bonded in three dimensions, it lay typically 13% above single crystals' measured values and 50% above polycrystals', and one in ten was off by a factor of 2. None of those was a metal or a magnet, or held hydrogen. Our first tests had four-phonon rates from the quartic constants alone. With this record's method, on r²SCAN's or r²SCAN+rVV10's forces from the DFT code, 68 crystals' conductivities near 300 K lay a median of 12% above their measured values, and missed them by a factor of 1.3 on average. Most of those have no molecular ion."}, "notes": ["The crystal is taken as perfectly ordered, and any mixing of its elements on one kind of site, as in a solid solution, would usually lower the conductivity, and greatly if their masses differ widely.", "The conductivity is a mean over directions, for the perfect lattice as it is at 0 K, whether or not that survives to this temperature.", "The force constants were fitted to the forces in 70 randomly displaced supercells, with Born charges found by perturbation theory with PBEsol+U, on the crystal as relaxed in that, with a U of 3.9 eV on Mn.", "The forces are those of the ferromagnetic state that was calculated, at 0 K. Heat that the spins carry is left out, and so is their scattering of phonons. That scattering would lower the lattice's part, above all where the spins are disordered. In our test at 300 K, MnF₂, MnO and MnTe, and NiO and Fe₂O₃ with a U, came out at 0.7 to 1.4 times their measured conductivities, but Cr₂O₃ at 3.4 times.", "The strongest bonds set the cubic forces' share, which says little of a loosely held atom.", "The carriers' medians are weighted by the heat that each mode carries, and that of the free path needn't be the product of the other two. These medians follow whichever modes still carry the heat, so more scattering can raise them.", "Branches are counted from the lowest at each wavevector.", "The phonons' mesh has 75 wavevectors, and a listed mode's share of the heat is that of all its equivalent wavevectors together. The modes nearest Γ also stand for the longer waves that the mesh misses, so their shares, and those of the lowest frequencies, depend on the mesh.", "Tunnelling between branches is in the conductivity, and is left out of the shares of the heat and of the medians.", "An element's sites are numbered in the order in which the structure lists them.", "The heat capacity and the diffusivity too are the vibrations' alone.", "Wavevectors q are in the reciprocal axes of the conventional cell.", "The remaining notes are on the crystal's structure and ground state.", "In our tests on oxides of divalent Mn or Ni, the gap in r²SCAN with a U was mostly too narrow, by up to 1.8 eV.", "r²SCAN+U can choose the wrong magnetic order, or give one to a crystal that really has none."], "caution": "Some of these results are doubtful; see the notes after them.", "values": {"conductivity_W_per_m_K": 1.2, "conductivity_by_axis_W_per_m_K": {"a": 1.1, "b": 1.2, "c": 1.3}, "isotopically_pure_conductivity_W_per_m_K": 1.2, "conductivity_in_100_nm_grains_W_per_m_K": 1.1, "conductivity_by_axis_within_one_100_nm_grain_W_per_m_K": {"a": 1.0, "b": 1.2, "c": 1.2}, "frequency_below_which_heat_is_carried_in_100_nm_grains_cm-1": {"50%": 72, "90%": 426}, "percent_of_heat_by_the_lowest_three_branches_in_100_nm_grains": 31, "lattice_thermal_diffusivity_mm2_per_s": 0.63, "isochoric_heat_capacity_MJ_per_m3_K": 1.89, "heat_carriers": {"median_free_path_nm": 3.1, "median_speed_km_per_s": 1.7, "median_lifetime_ps": 1.9, "percent_of_heat_capacity_that_carries_half_the_heat": 3.1}, "frequency_below_which_heat_is_carried_cm-1": {"50%": 69, "90%": 396}, "percent_of_heat_by_frequency_cm-1": {"0 to 100": 66, "100 to 200": 15, "200 to 300": 6, "300 to 400": 3, "400 to 500": 4, "500 to 600": 1, "over 600": 5}, "percent_of_heat_by_branch": {"1": 16, "2": 11, "3": 8, "4": 5, "5": 5, "6": 2, "7 to 192": 53}, "modes_that_carry_the_most_heat": [{"branch": 1, "at": "q = (0, 0, 1/5)", "equivalent_wavevectors": 2, "frequency_cm-1": 22, "speed_km_per_s": 2.8, "lifetime_ps": 11, "percent_of_heat": 2.9}, {"branch": 2, "at": "q = (1/5, 0, 0)", "equivalent_wavevectors": 2, "frequency_cm-1": 33, "speed_km_per_s": 2.5, "lifetime_ps": 9.6, "percent_of_heat": 2.6}, {"branch": 2, "at": "q = (0, 1/3, 0)", "equivalent_wavevectors": 2, "frequency_cm-1": 18, "speed_km_per_s": 3.5, "lifetime_ps": 15, "percent_of_heat": 2.5}, {"branch": 1, "at": "q = (1/5, 1/3, −1/5)", "equivalent_wavevectors": 4, "frequency_cm-1": 30, "speed_km_per_s": 2.4, "lifetime_ps": 5.4, "percent_of_heat": 2.3}, {"branch": 1, "at": "q = (1/5, 1/3, 0)", "equivalent_wavevectors": 4, "frequency_cm-1": 34, "speed_km_per_s": 2.3, "lifetime_ps": 6.0, "percent_of_heat": 2.3}, {"branch": 3, "at": "q = (1/5, 1/3, 0)", "equivalent_wavevectors": 4, "frequency_cm-1": 44, "speed_km_per_s": 2.2, "lifetime_ps": 6.1, "percent_of_heat": 2.2}, {"branch": 1, "at": "q = (1/5, 0, 0)", "equivalent_wavevectors": 2, "frequency_cm-1": 33, "speed_km_per_s": 2.8, "lifetime_ps": 6.2, "percent_of_heat": 2.1}, {"branch": 1, "at": "q = (1/5, 0, −1/5)", "equivalent_wavevectors": 2, "frequency_cm-1": 30, "speed_km_per_s": 2.3, "lifetime_ps": 7.4, "percent_of_heat": 1.8}], "heat_capacity_weighted_anharmonic_linewidth_percent_of_frequency": 2.9, "cubic_forces_at_classical_thermal_displacements_percent_of_harmonic": 13, "four_phonon_percent_of_heat_carrying_phonons_scattering": 12, "tunnelling_percent_of_conductivity": 38}, "structure": {"cell": {"a": 5.497, "b": 22.481, "c": 7.554, "beta": 109.76}, "sites": [["Mn", "4e", 0.003, 0.1133, 0.3707], ["P", "4e", 0.312, 0.0721, 0.8178], ["P", "4e", 0.3346, 0.679, 0.5546], ["P", "4e", 0.4003, 0.6962, 0.9634], ["P", "4e", 0.4033, 0.0335, 0.2057], ["O", "4e", 0.0857, 0.0745, 0.6475], ["O", "4e", 0.1047, 0.656, 0.4088], ["O", "4e", 0.1927, 0.6835, 0.0402], ["O", "4e", 0.2253, 0.0427, 0.3106], ["O", "4e", 0.2384, 0.0458, 0.9841], ["O", "4e", 0.2717, 0.6956, 0.7348], ["O", "4e", 0.3432, 0.5629, 0.2504], ["O", "4e", 0.3545, 0.1633, 0.4829], ["O", "4e", 0.4236, 0.1362, 0.8844], ["O", "4e", 0.4439, 0.5383, 0.6943], ["O", "4e", 0.4706, 0.7335, 0.4979]], "relaxed_in": "r²SCAN+U (U = 1.7 eV on Mn)", "starting_structure": "a calculated one from the Materials Project"}, "ground_state": {"method": "r²SCAN+U", "program": "dft", "energy_above_hull_meV_per_atom": 0, "magnetic_order": "ferromagnetic", "kind_of_order_is_decided_in_this_method": false}, "notes_on_the_results": {"notes": ["The isotopes' scattering is by Tamura's formula, with each atom's density of modes from our own sum over 5,208 wavevectors, in place of phono3py's widths.", "The four-phonon rates are our own sum of the golden rule. Beside the quartic constants, their amplitude has the cubic ones in second order, which cancel much of the quartic term where stiff bonds swing.", "Resonances, which the three-phonon rates already count, are subtracted from the four-phonon ones, and a rate that then falls below zero is set to zero.", "The mean conductivity may not be converged, since in the relaxation-time approximation it changes by 13% between a coarser mesh of phonons and this one.", "The values by direction may not be converged either, since the mesh of phonons has only 75 wavevectors.", "The value along a is rough, since in the relaxation-time approximation it changes by 25% between a coarser mesh of phonons and this one.", "The conductivity would be 11% higher without four-phonon scattering, and 2% lower in the relaxation-time approximation.", "Our own correction for the longest sound waves, which phono3py's mesh samples poorly, gives 7% of the conductivity.", "The grains' walls are taken to scatter every phonon. The conductivity in grains includes 0.46 W/(m K) of tunnelling, which was calculated again with the walls' scattering added to the modes' widths. The values by axis within one grain include tunnelling.", "Tunnelling isn't calculated again for the mean values without four-phonon scattering and with one isotope of each element, but is held at 0.46 W/(m K).", "By the fitted force constants, the lowest optical mode at Γ is 30 cm⁻¹, moving the atoms mostly along a, with 62% of its kinetic energy on O (18% on O8 and 17% on O3), 25% on P (10% on P3) and 13% on Mn; and the lowest mode of the waves that double the cell, at q = (0, 1/2, 0), is 16 cm⁻¹, moving the atoms mostly along a, with 53% of its kinetic energy on O, 32% on P and 14% on Mn. Under 40 cm⁻¹ the fit can be off by tens of cm⁻¹, and can hide a weak instability. A mode can be low because its atoms are heavy, so these shares needn't show which atom is held most loosely.", "In its harmonic spectrum, by frozen waves, a mode at Γ or on the zone's boundary is too soft, beside the calculation's noise, to be sure of its frequency or that it's real.", "The remaining notes are on the crystal's structure and ground state.", "The magnetic order is undecided, since the lowest states are too close to rank with confidence.", "The gap depends on the order: in r²SCAN+U and on the same k-points, another state, with opposed spins and no net moment, has a gap that is 0.10 eV wider."]}, "run_times": {"this_property": ["Drawing of randomly displaced supercells: 14 s on 4 vCPUs (Intel Xeon).", "r²SCAN+U single point, 74 runs (spin-polarised): from 19 s (192 atoms, 2 k-points) to 3.8 min (320 atoms, 3 k-points) on 16 vCPUs, summing to 2.1 h.", "PBEsol+U single point, 2 runs (64 atoms, spin-polarised): 22 s (12 k-points) and 58 s (60 k-points) on 16 vCPUs (AMD EPYC).", "PBEsol+U relaxation (64 atoms, 12 k-points, spin-polarised, 10 steps): 59 s on 16 vCPUs (AMD EPYC).", "PBEsol+U single point with band energies, 2 runs (64 atoms, 60 k-points, spin-polarised): 87 s (bands at 27 k-points) and 2.2 min (bands at 68 k-points) on 16 vCPUs (AMD EPYC).", "PBEsol+U DFPT permittivity and Born charges with their ground state (64 atoms, 12 k-points, further k-points of its own for the field's response, spin-polarised): 2.5 min on 16 vCPUs (AMD EPYC).", "phono3py and our own script, phonon Boltzmann transport with three-phonon scattering and randomly sampled four-phonon processes, after a fit of force constants to given forces (64 atoms, 75 three-phonon q-points): 49 min on 60 vCPUs (Intel Xeon).", "Together these used 85 vCPU-hours."]}}